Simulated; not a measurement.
{"material": "amorphous SiO₂/largely crystalline HfO₂ with an oxide layer of 50% Ag and 50% Sr, at 10.9×10¹⁴ cations/cm²", "family": "thinner and thicker dipole layers between amorphous silica and largely crystalline hafnia", "design": {"dopant": "Ag", "codopant": "Sr", "share": 50, "cations": 12}, "added_cations_1e14_per_cm2": {"Ag": 5.44, "Sr": 5.44}, "method": "Learned potentials made this structure. NEP89 quenched the two films, and PET-MAD relaxed them, and then, with every mass set to 25 u, melted the middle of the stack at 5000 K, held it at 3200 K for 4.5 ps, cooled it to 1400 K in 9 ps and then to 100 K, and relaxed it. r²SCAN at 500 eV (PAW, Γ point, dipole correction) then relaxed it for up to 12 steps, towards 0.12 eV/Å. Atoms tagged 0 stayed where the potentials put them, and those tagged 2 moved as one body. The undoped stacks' and crystalline oxides' values were calculated beforehand in the DFT code, with the same PAW files. A threshold shift is the vacuum step of a blank, which is the same stack with a layer of HfO₂, less this stack's. The blank's layer has as many cations as this one. What HSE06 adds to the blank is taken from a blank with eight. No cell was tested for whether bonds still join the silica to the hafnia.", "check_against_measurements": "At this dose the method failed its check. With La, Al and Y, mean shifts from the blank were 0.37 V off, where predicting no shift gives 0.29, though the three came out in the measured order. From the stack with no layer, which wasn't the check's zero, they were 0.20 V off. The measured values were interpolated or scaled from other doses, and the other elements and quantities are unchecked at this one. No measured shift was compared for Ag. Measured with Sr alone, in other stacks: the most negative of five caps of unknown dose (Kirsch et al., Applied Physics Letters, 2008), whose shifts were 0.25 to 0.6 V in size (Sivasubramani et al., VLSI Symposium 2007).", "limits": "There is no silicon channel, gate metal or fixed charge, and the layer was put at the interface by hand. The potentials have no explicit long-range electrostatics. PET-MAD's energies favour large dipoles more than r²SCAN's do, so it probably exaggerates differences between layers. The slab's free faces can set its gap. The melt's height is fixed by an assumed volume for each oxide, which the added thickness mostly repeats.", "note": "This is one small glass. Its step scatters from glass to glass by 0.6 to 1.2 V, depending on the layer, so only the mean of many is a prediction. A state's shares are as the DFT code divides it among the atoms, and another division would give other shares.", "zero_of_the_shifts": "The blank only adds HfO₂ to HfO₂, which should shift nothing, yet its vacuum step lies 0.41 ± 0.05 V from that of the stack with no layer, for an unknown cause. So the zero of these shifts is unsure by about that much, and those from the blank were mostly more negative than the measured ones.", "threshold_shift_of_all_cells_V": {"mean": -1.502, "standard_error": 0.084, "cells": 121, "mean_from_the_stack_with_no_layer": -1.075}, "r2SCAN": {"vacuum_step_hafnia_less_silica_eV": 0.077, "slab_gap_eV": 2.692, "highest_filled_state_shares": {"O": 0.48, "Si": 0.01, "Hf": 0.01, "Sr": 0.0, "Ag": 0.49}, "lowest_empty_state_shares": {"O": 0.48, "Si": 0.06, "Hf": 0.02, "Sr": 0.07, "Ag": 0.36}, "threshold_shift_V": -0.822, "largest_force_left_eV_per_angstrom": 0.398, "dopants": {"Ag": {"effective_coordination_number": 2.57, "oxygen_bond_angstrom": 2.211, "share_of_its_oxygens_on_Si": 0.64, "share_of_its_oxygens_on_Hf": 0.36}, "Sr": {"effective_coordination_number": 5.17, "oxygen_bond_angstrom": 2.513, "share_of_its_oxygens_on_Si": 0.36, "share_of_its_oxygens_on_Hf": 0.71}}, "Si_O_Si_bridges": 43, "oxygens_on_one_Si": 10, "O_O_bonds": 0}, "structure_from_the_learned_potentials": {"cell_angstrom": [10.5, 10.5, 30.0], "elements": "O O O Si O Si O Si O O O Si Si O Si O Si O O Si O O O Si Si O O O Si Si O Si O Si O Si O Si O Si O O Si O Si O O O O Si O O O O O O O O O O Si O Si O Si O O O O O Si O Hf Hf O Hf O O O O O O Hf O Hf Hf O Hf O Hf O O O O O Hf Hf Hf O O Hf O Hf O O O O Hf Hf O O O Hf O O O Hf O O Hf O O O Hf O O O O O O Hf O Hf O O O Hf O O Hf O O Hf O Sr O Ag Ag O Ag O Ag O O Sr O Sr O Sr O Ag O Sr Ag Sr", "tags": "111010011010001111101001000000111001010101100100101101010011110010001110222112122122121111221112111212121121212122121122212221212111212212121221111111111111111111111", "positions_angstrom": [[2.622, 5.761, 10.075], [3.065, 1.521, 12.145], [4.449, 0.657, 9.956], [3.048, 6.274, 8.578], [5.909, 6.115, 10.067], [3.704, 4.766, 6.113], [3.866, 1.414, 7.623], [3.05, 1.212, 10.562], [0.255, 9.105, 12.766], [5.513, 8.206, 5.498], [6.859, 5.042, 12.302], [8.765, 9.824, 6.431], [5.03, 0.634, 8.44], [2.208, 0.648, 5.674], [1.585, 9.442, 16.959], [6.083, 10.122, 12.328], [5.682, 7.408, 9.109], [8.259, 8.606, 11.664], [8.401, 1.574, 9.975], [8.962, 6.721, 6.622], [4.005, 3.099, 14.096], [8.94, 5.704, 7.902], [10.147, 10.12, 5.586], [2.725, 2.819, 13.164], [7.987, 1.631, 8.417], [7.657, 6.452, 5.651], [0.04, 3.918, 9.059], [5.44, 9.821, 7.548], [5.764, 9.775, 5.941], [8.961, 4.293, 8.698], [8.288, 1.155, 15.502], [6.626, 8.843, 11.587], [0.342, 1.395, 8.809], [3.611, 1.467, 6.023], [2.461, 5.691, 5.51], [5.776, 6.032, 11.673], [8.666, 0.412, 7.62], [9.091, 1.849, 11.384], [1.766, 6.825, 7.756], [0.729, 10.369, 9.158], [6.324, 6.992, 7.695], [8.249, 4.476, 10.131], [2.813, 5.534, 11.697], [6.371, 1.542, 8.49], [6.106, 6.777, 6.09], [9.172, 0.48, 12.214], [8.414, 3.063, 7.768], [5.112, 5.533, 5.687], [2.04, 10.449, 10.171], [1.471, 6.856, 6.148], [6.226, 8.682, 9.966], [10.163, 9.578, 10.1], [4.819, 0.511, 5.346], [2.267, 4.08, 12.18], [8.879, 8.308, 7.027], [4.387, 5.376, 12.069], [3.632, 4.993, 7.733], [3.628, 3.132, 5.7], [2.271, 6.764, 12.559], [0.119, 2.391, 11.182], [9.645, 9.456, 11.691], [5.92, 7.519, 12.301], [1.202, 9.896, 6.093], [1.726, 8.403, 5.613], [8.281, 4.523, 11.763], [1.096, 9.805, 7.697], [4.09, 7.516, 8.776], [7.354, 10.024, 5.614], [8.332, 2.957, 12.267], [2.396, 2.542, 9.843], [0.78, 2.664, 9.713], [10.402, 6.494, 5.88], [4.077, 9.309, 24.22], [9.333, 9.304, 24.232], [5.223, 0.556, 24.654], [2.921, 9.459, 20.387], [2.628, 2.319, 18.919], [0.297, 2.304, 22.835], [0.116, 9.996, 16.605], [5.549, 5.808, 22.835], [5.219, 4.059, 24.649], [9.767, 7.568, 17.902], [4.073, 5.805, 24.219], [8.079, 2.304, 22.649], [5.511, 0.318, 18.885], [1.414, 0.556, 23.117], [3.959, 7.171, 20.057], [7.295, 5.541, 17.176], [1.758, 3.91, 21.047], [9.003, 5.455, 20.642], [0.3, 9.306, 22.837], [8.074, 5.807, 22.648], [1.666, 0.434, 21.007], [6.774, 4.297, 21.065], [7.681, 5.775, 19.201], [1.409, 7.554, 23.113], [5.672, 5.947, 20.2], [3.516, 2.498, 20.596], [6.552, 7.569, 21.05], [2.783, 0.56, 24.593], [0.053, 8.149, 19.542], [10.476, 7.55, 24.647], [2.352, 5.719, 20.337], [5.219, 7.556, 24.65], [5.726, 1.267, 17.119], [6.893, 9.396, 18.79], [8.037, 0.556, 24.61], [3.813, 7.309, 17.753], [4.074, 2.305, 24.222], [7.799, 6.964, 15.964], [2.822, 5.802, 22.63], [4.244, 0.446, 20.558], [1.41, 4.054, 23.115], [2.828, 9.317, 22.632], [4.136, 4.519, 20.315], [5.554, 9.309, 22.84], [7.456, 2.466, 20.421], [4.157, 9.288, 18.508], [2.78, 4.057, 24.588], [9.331, 2.301, 24.232], [0.294, 5.803, 22.832], [8.748, 4.135, 17.018], [8.034, 7.556, 24.605], [6.665, 4.056, 23.131], [10.476, 4.053, 24.65], [9.238, 3.474, 20.401], [2.827, 2.304, 22.631], [9.156, 7.561, 20.849], [2.78, 7.558, 24.582], [9.519, 9.878, 19.725], [7.851, 9.161, 20.541], [8.034, 1.782, 18.616], [9.328, 5.802, 24.231], [6.975, 0.527, 20.967], [8.033, 4.055, 24.605], [8.083, 9.314, 22.649], [7.503, 2.402, 16.802], [10.48, 0.553, 24.652], [0.285, 5.842, 19.712], [6.669, 0.557, 23.134], [2.602, 5.715, 18.27], [5.553, 2.306, 22.841], [6.664, 7.557, 23.132], [1.63, 7.719, 20.924], [8.372, 9.21, 16.858], [2.574, 10.191, 15.889], [4.154, 1.277, 15.459], [8.62, 6.34, 14.183], [5.504, 2.393, 19.598], [7.009, 0.491, 13.97], [4.42, 6.957, 15.906], [4.47, 5.077, 14.861], [9.421, 5.434, 12.429], [5.433, 6.005, 18.181], [0.126, 0.562, 14.467], [1.615, 9.454, 18.677], [4.2, 3.709, 17.72], [1.977, 7.851, 16.694], [3.159, 8.216, 14.38], [1.419, 2.51, 14.078], [0.129, 4.15, 13.634], [6.24, 3.971, 16.451], [0.274, 1.628, 19.446], [2.097, 8.477, 11.261], [0.362, 5.685, 17.162]]}, "structure_after_r2SCAN": {"cell_angstrom": [10.5, 10.5, 30.0], "elements": "O O O Si O Si O Si O O O Si Si O Si O Si O O Si O O O Si Si O O O Si Si O Si O Si O Si O Si O Si O O Si O Si O O O O Si O O O O O O O O O O Si O Si O Si O O O O O Si O Hf Hf O Hf O O O O O O Hf O Hf Hf O Hf O Hf O O O O O Hf Hf Hf O O Hf O Hf O O O O Hf Hf O O O Hf O O O Hf O O Hf O O O Hf O O O O O O Hf O Hf O O O Hf O O Hf O O Hf O Sr O Ag Ag O Ag O Ag O O Sr O Sr O Sr O Ag O Sr Ag Sr", "tags": "111010011010001111101001000000111001010101100100101101010011110010001110222112122122121111221112111212121121212122121122212221212111212212121221111111111111111111111", "positions_angstrom": [[2.624, 5.73, 10.059], [3.022, 1.514, 12.156], [4.426, 0.652, 9.952], [3.048, 6.274, 8.578], [6.076, 6.099, 9.968], [3.704, 4.766, 6.113], [3.866, 1.414, 7.623], [3.032, 1.221, 10.569], [0.119, 8.695, 12.546], [5.513, 8.206, 5.498], [7.106, 5.115, 12.286], [8.765, 9.824, 6.431], [5.03, 0.634, 8.44], [2.208, 0.648, 5.674], [2.373, 9.146, 16.463], [5.904, 9.853, 12.492], [5.678, 7.398, 9.096], [8.139, 8.574, 11.525], [8.416, 1.517, 9.968], [8.962, 6.721, 6.622], [4.192, 3.066, 13.997], [8.94, 5.704, 7.902], [10.147, 10.12, 5.586], [2.804, 2.852, 13.203], [7.987, 1.631, 8.417], [7.657, 6.452, 5.651], [0.04, 3.918, 9.059], [5.44, 9.821, 7.548], [5.764, 9.775, 5.941], [8.961, 4.293, 8.698], [9.033, 0.79, 14.978], [6.514, 8.73, 11.554], [0.358, 1.4, 8.795], [3.611, 1.467, 6.023], [2.461, 5.691, 5.51], [5.902, 5.86, 11.55], [8.666, 0.412, 7.62], [9.146, 1.77, 11.366], [1.766, 6.825, 7.756], [0.721, 10.371, 9.145], [6.324, 6.992, 7.695], [8.192, 4.36, 10.091], [3.005, 5.456, 11.65], [6.371, 1.542, 8.49], [6.106, 6.777, 6.09], [9.308, 0.351, 12.101], [8.414, 3.063, 7.768], [5.112, 5.533, 5.687], [1.993, 10.458, 10.211], [1.471, 6.856, 6.148], [6.108, 8.71, 9.951], [10.127, 9.499, 9.965], [4.819, 0.511, 5.346], [2.297, 4.134, 12.289], [8.879, 8.308, 7.027], [4.58, 4.996, 11.729], [3.632, 4.993, 7.733], [3.628, 3.132, 5.7], [2.825, 6.803, 12.491], [0.158, 2.343, 11.175], [9.58, 9.313, 11.526], [5.844, 7.356, 12.187], [1.202, 9.896, 6.093], [1.726, 8.403, 5.613], [8.447, 4.434, 11.7], [1.096, 9.805, 7.697], [4.09, 7.516, 8.776], [7.354, 10.024, 5.614], [8.367, 2.866, 12.251], [2.408, 2.555, 9.839], [0.791, 2.67, 9.708], [10.402, 6.494, 5.88], [4.843, 8.887, 23.626], [10.1, 8.882, 23.638], [5.989, 0.134, 24.06], [3.691, 9.073, 19.844], [3.42, 1.885, 18.329], [1.063, 1.882, 22.242], [0.892, 9.696, 16.145], [6.315, 5.386, 22.241], [5.986, 3.636, 24.055], [10.625, 7.166, 17.255], [4.839, 5.383, 23.626], [8.845, 1.882, 22.055], [6.263, -0.058, 18.339], [2.18, 0.134, 22.524], [4.747, 6.772, 19.488], [8.043, 5.242, 16.572], [2.539, 3.496, 20.446], [9.786, 5.037, 20.056], [1.066, 8.884, 22.243], [8.841, 5.385, 22.055], [2.405, 0.029, 20.432], [7.561, 3.889, 20.469], [8.487, 5.329, 18.576], [2.175, 7.132, 22.52], [6.452, 5.524, 19.616], [4.281, 2.105, 20.015], [7.34, 7.133, 20.456], [3.549, 0.138, 23.999], [0.832, 7.724, 18.938], [11.242, 7.128, 24.053], [3.128, 5.314, 19.756], [5.985, 7.134, 24.057], [6.515, 0.888, 16.548], [7.6, 8.984, 18.239], [8.804, 0.134, 24.017], [4.614, 6.984, 17.234], [4.84, 1.883, 23.628], [8.405, 6.812, 15.504], [3.588, 5.38, 22.037], [5.008, 0.067, 20.015], [2.177, 3.632, 22.521], [3.594, 8.895, 22.038], [4.908, 4.112, 19.71], [6.32, 8.887, 22.247], [8.24, 2.065, 19.848], [4.897, 8.939, 17.967], [3.546, 3.635, 23.994], [10.097, 1.879, 23.638], [1.06, 5.381, 22.238], [9.555, 3.829, 16.225], [8.8, 7.134, 24.012], [7.431, 3.634, 22.537], [11.242, 3.631, 24.056], [10.029, 3.06, 19.831], [3.593, 1.882, 22.037], [9.924, 7.139, 20.232], [3.546, 7.136, 23.989], [10.245, 9.429, 19.058], [8.612, 8.738, 19.957], [8.85, 1.448, 18.019], [10.095, 5.38, 23.637], [7.752, 0.117, 20.36], [8.799, 3.633, 24.011], [8.849, 8.892, 22.056], [8.278, 2.085, 16.239], [11.247, 0.131, 24.058], [1.065, 5.432, 19.112], [7.435, 0.135, 22.541], [3.398, 5.354, 17.692], [6.32, 1.884, 22.248], [7.43, 7.135, 22.538], [2.398, 7.304, 20.334], [9.168, 8.926, 16.422], [3.285, 10.02, 15.426], [4.812, 1.097, 15.004], [9.384, 6.554, 13.701], [6.292, 1.998, 19.018], [7.296, 0.226, 13.842], [5.381, 6.827, 15.432], [4.988, 4.98, 14.519], [9.798, 5.159, 12.08], [6.209, 5.616, 17.611], [0.816, 0.239, 14.051], [2.368, 9.104, 18.165], [4.94, 3.347, 17.143], [2.866, 7.602, 16.156], [4.265, 8.269, 13.969], [1.604, 2.492, 14.217], [-0.19, 3.818, 14.032], [6.996, 3.638, 15.881], [1.046, 1.153, 18.802], [2.14, 8.449, 11.332], [1.233, 5.281, 16.572]]}, "run_times": ["melt and quench of 2 cells with the learned potential PET-MAD, 64 runs (165 atoms): 2,866 to 7,043 s each on 4 vCPUs (AMD EPYC, Intel Xeon).", "r²SCAN relaxation, 124 runs (165 atoms): 115 to 1,288 s each on 16 vCPUs (AMD EPYC, Intel Xeon).", "HSE06 single point, 4 runs (165 atoms): 513 to 999 s each on 16 vCPUs (AMD EPYC, Intel Xeon)."]}